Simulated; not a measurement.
{"formula": "Ag4Sn3Te8", "space_group": "R-3m", "property": "electric field gradients and quadrupole couplings", "method": {"name": "r²SCAN+rVV10", "program": "dft", "known_error": "In our tests on 74 crystals, 83 quadrupole couplings of various elements lay typically 10% from the measured ones, and within 25% four times in five, though small ones can be far off."}, "notes": ["The gradients are for atoms at rest. Vzz is the tensor's principal value of largest size. A site's number counts its element's sites in the structure's order.", "Spin–orbit coupling is left out, which can move the gradients at and beside Sn and Te. In our tests it moved some heavy elements' by next to nothing, and Bi's in Bi₂Se₃ by over half."], "caution": "Some of these results are doubtful; see the notes after them.", "values": {"sites": {"Ag1": {"Vzz_1e21_V_per_m2": -0.26, "asymmetry": 0.0, "Vzz_axis": "along c"}, "Ag2": {"Vzz_1e21_V_per_m2": -4.95, "asymmetry": 0.0, "Vzz_axis": "along c (towards a neighbouring Ag)"}, "Ag3": {"Vzz_1e21_V_per_m2": -2.89, "asymmetry": 0.0, "Vzz_axis": "along c (along its bonds to Ag and Te)"}, "Sn": {"Vzz_1e21_V_per_m2": 2.77, "asymmetry": 0.46}, "Te1": {"Vzz_1e21_V_per_m2": null}, "Te2": {"Vzz_1e21_V_per_m2": -7.53, "asymmetry": 0.27}}}, "structure": {"cell": {"a": 8.502, "c": 21.431}, "sites": [["Ag", "3a", 0, 0, 0], ["Ag", "3b", 0, 0, 0.5], ["Ag", "6c", 0, 0, 0.3721], ["Sn", "9d", 0.5, 0, 0.5], ["Te", "6c", 0, 0, 0.246], ["Te", "18h", 0.1571, 0.8429, 0.085]], "relaxed_in": "r²SCAN+rVV10", "starting_structure": "a calculated one from the Alexandria database"}, "ground_state": {"method": "r²SCAN+rVV10", "program": "dft", "energy_above_hull_meV_per_atom": 72, "magnetic_order": "none"}, "notes_on_the_results": {"notes": ["In 10²¹ V/m², Vzz comes out as −0.73 (asymmetry 0.00) at Te1. That isn't given as a value, since it changes much with the k-points.", "At Ag1, a coarser mesh of k-points changes the gradient by 25%.", "By Löwdin's projections, Ag1's d orbitals hold 9.83 electrons, and dxy + dx²−y² − (dxz + dyz)/2 − dz² is +0.01, with z along the axis of Vzz; Ag2's d orbitals hold 9.88 electrons, and dxy + dx²−y² − (dxz + dyz)/2 − dz² is +0.01, with z along the axis of Vzz; Ag3's d orbitals hold 9.85 electrons, and dxy + dx²−y² − (dxz + dyz)/2 − dz² is +0.03, with z along the axis of Vzz. These counts move charge from anions to cations, so they compare only between sites with like neighbours, and to about 0.03 electron. A positive imbalance makes Vzz more positive, but uneven p orbitals, which aren't counted, often outweigh it.", "At Sn and Te2, a coarser mesh of k-points may change the gradient by up to a quarter, or by 0.04 × 10²¹ V/m² where it is small."]}, "run_times": {"this_property": ["r²SCAN+rVV10 single point with electric field gradients, 2 runs (15 atoms): 29 s (6×6×6 k-mesh) and 33 s (432 k-points) on 16 vCPUs (Intel Xeon).", "r²SCAN+rVV10 single point (15 atoms, 6×6×6 k-mesh): 32 s on 16 vCPUs (Intel Xeon).", "Together these used 25 vCPU-minutes."]}}